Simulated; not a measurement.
{"formula": "La8InGa2", "space_group": "C2/m", "property": "Bader charges", "method": {"name": "r²SCAN, with Bader's analysis of the density", "program": "our DFT code", "known_error": "In our tests on over 100 crystals, our DFT code's and VASP's mean charges of an element differed by 0.01 e in the median, and by about 0.3 e at most, in perchlorates, where our DFT code's match a calculation with all the electrons."}, "notes": ["Sites are numbered by element in the order of the structure's list, and are given only where an element's atoms differ by 0.05 e or more.", "A Bader charge is not an oxidation state: in a salt it's usually smaller, and in an alloy it also counts how the atoms share the space.", "Our own script averages the atoms' charges, and gives any maximum of the density on a bond between two like atoms of a non-metal or metalloid to those atoms.", "Electrons between the atoms, as in an electride, count as an atom's unless the density has a maximum there."], "structure": {"cell": {"a": 8.979, "b": 14.671, "c": 5.855, "beta": 111.88}, "sites": [["La", "4g", 0, 0.2354, 0], ["La", "4i", 0.4103, 0, 0.2038], ["La", "8j", 0.1918, 0.1147, 0.565], ["In", "2a", 0, 0, 0], ["Ga", "4h", 0, 0.3068, 0.5]], "relaxed_in": "r²SCAN", "starting_structure": "a calculated one from the Alexandria database"}, "values": {"mean_charges_e": {"La": 0.65, "In": -1.69, "Ga": -1.74}, "charges_of_unlike_sites_e": {"La1": 0.88, "La2": 0.51, "La3": 0.6}, "mean_basin_volumes_Å3": {"La": 30.8, "In": 42.5, "Ga": 34.3}}, "ground_state": {"method": "r²SCAN", "program": "our DFT code", "energy_above_hull_meV_per_atom": 74, "magnetic_order": "none"}, "run_times": {"this_property": ["Our DFT code, r²SCAN single point with Bader charges (11 atoms, 270 k-points): 24 s on 16 vCPUs (Intel Xeon)."]}}